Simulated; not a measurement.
{"property": "hyperfine couplings of a paramagnetic defect, as ESR and ENDOR would see them", "host": "wurtzite AlN", "formula": "AlN", "defect": "Hf on a site of Al next to Zn on a site of Al", "symbol": "Hf_Al–Zn_Al", "charge": 1, "spin_S": "1/2", "method": "Every coupling is calculated by DFT, and not measured, in the plane-wave PAW program VASP 6.6.1 (a patched build), with the tensors as in Szász, Hornos, Marsman and Gali (Phys. Rev. B 88, 075202). Each is under its method's name: the screened hybrid HSE06; DD-PBE0, an unscreened hybrid with a share of 1/ε∞ = 0.236 of exact exchange (with ε∞ from r²SCAN in our DFT code); the meta-GGA r²SCAN; or the GGA PBEsol. With less exact exchange a trapped carrier tends to spread further. The cell has 160 sites, on r²SCAN's lattice from our DFT code, with the Γ point alone, a cutoff of 400 eV and the PAW files Al_GW, Hf_sv, N and Zn_GW. The starting structure and the spin came from an earlier search over sites, shapes and spins, in r²SCAN and HSE06 in our DFT code. HSE06 relaxed it at that spin, aiming at forces under 0.05 eV/Å. Each method was then made self-consistent at that one structure and spin, from HSE06's orbitals. To show the one k-point's error, which is probably smaller in the hybrids, PBEsol was also run on a 2×2×2 Monkhorst–Pack mesh. The contact term includes VASP's perturbative term for the core's polarisation at N, which VASP finds with a GGA's potential in every method. It leaves out the frozen core's polarisation at Al, Hf and Zn. No quadrupole coupling is given for Hf, as the field gradient there depends too much on the PAW file or on spin–orbit coupling. The calculation is scalar-relativistic, with no spin–orbit coupling, and so has no g shift and no orbital term. It has no vibrations either. Nuclear spins, moments and abundances are from EasySpin's table, after Stone (IAEA INDC(NDS)-0658 and 0650). For Zn the quadrupole moment is from Stone's later table (INDC(NDS)-0833).", "lab_check": "For nuclei other than transition-metal guests' own, the method passed its check against 73 measured couplings of 45 centres: HSE06's median error in a coupling's size was 7%, with 65 within 30%. DD-PBE0's was 7%, r²SCAN's 10% and PBEsol's 19%. HSE06's median error in 16 measured quadrupole couplings' sizes was 8%, and 58 of 71 centres had the point group of their source's model. Signs weren't checked, and many of the measured values were read from abstracts or from others' tables. Another 8 measured centres have no finished calculation.", "known_error": "In tests in HSE06 on a few centres, the largest coupling of the atom with the most spin changed by up to 7% in a cell twice as large (5 centres, in SiC, AlN, Si₃N₄ and HfO₂), by up to 3% with a higher cutoff and finer grids (9 centres), and by under 1% when relaxed further (10). In the first two of those tests, weaker couplings changed by up to 11% and 6%. All of those were at the Γ point. For five more centres in smaller cells of InGaZnO₄, In₂O₃ and ZnO, three of them at a mean-value point, the higher cutoff and finer grids changed none by over 4%. In narrower gaps the spin reaches further, and the errors are larger: for Se⁺ in Si, in PBEsol, 512 sites on a mesh changed the nearest Si's coupling by about 20%, and a weaker one by over a factor of two. Each PAW file was tested on a few small radicals or free ions, against all-electron X2C in PySCF in the same functional, with the coupling's operator by our own code. Each isotope below has VASP's error in a for the worst test with s-like spin, and for the worst with pure p or d spin, whose a comes from polarisation alone, where there was such a test. Those errors are percentages of the all-electron HSE06 value, and a positive one lies on the side away from zero. With p or d spin, much of r²SCAN's and PBEsol's difference from HSE06 in a is this error in the core's treatment, so b and the atoms' spins compare the functionals more fairly. The field gradients weren't tested in that way. Quadrupole couplings of B, Zn, Ga, Ge and In may be somewhat off. Searching 61 defects again, with three times the random moves, found a lower state at 7 of their 183 stable charges (4%).", "definitions": "Couplings are for H = S·A·I, with the state's whole spin S, and include the sign of the isotope's magnetic moment. The isotropic part a is the contact term. The axial part b is half of the dipolar principal value of largest size, so an axial tensor has a + 2b along its axis and a − b across it. At g = 2, 28.0 MHz splits a line by 1 mT. Vzz is the electric field gradient's principal value of largest size, and η is |Vxx − Vyy|/|Vzz|. In the methods other than HSE06, b and Vzz are from the principal values whose axes lie nearest to HSE06's. An atom's spin is the net spin, in electrons, of all the space that is nearer to it than to any other atom, so a vacancy's is shared among its neighbours. The parts by angular momentum are those within its PAW sphere, which misses much of a diffuse orbital and can take in some of a neighbour's. Places are in Å from the defect's middle. They and the axes are in the Cartesian frame of the primitive cell below. A small v is a vacancy.", "notes": ["The a of Zn is rough here, as it leaves out the core's polarisation. VASP's term for that is 14% of it in PBEsol.", "The quadrupole coupling of Al may be somewhat too small, through its PAW file."], "structure_in_HSE06": {"in_words": "One Zn lies on a 4-fold site of Al, with 4 N at 1.96 to 2.19 Å. One Hf lies on a 4-fold site of Al, with 5 N at 2.02 to 2.94 Å. Those two atoms are 3.07 Å apart.", "atoms_as_element_x_y_z_spin": ["Zn -0.80 -0.46 1.23 0.05", "Hf 0.80 0.46 -1.23 0.00", "N -2.41 0.52 0.72 0.06", "N -0.76 -2.36 0.72 0.06", "N 0.89 0.52 0.79 0.04", "N 2.47 -0.51 -1.80 0.00", "N 0.80 2.41 -1.80 0.00", "N -0.89 -0.51 -1.78 0.01", "N -0.76 -0.44 3.41 0.61"]}, "spin_on_all_atoms_by_element": {"HSE06": {"Al": 0.0, "Hf": 0.0, "N": 0.95, "Zn": 0.05}, "DD-PBE0": {"Al": 0.0, "Hf": 0.0, "N": 0.95, "Zn": 0.05}, "r²SCAN": {"Al": 0.0, "Hf": 0.0, "N": 0.94, "Zn": 0.06}, "PBEsol": {"Al": 0.02, "Hf": 0.0, "N": 0.92, "Zn": 0.06}, "PBEsol on the mesh": {"Al": 0.02, "Hf": 0.0, "N": 0.91, "Zn": 0.06}}, "isotopes": {"⁶⁷Zn": {"I": "5/2", "γ/2π_MHz/T": 2.669, "Q_barn": 0.122, "natural_abundance_percent": 4.1, "tests_on_radicals": {"with s-like spin": {"all_electron_a_in_HSE06_MHz": 577, "VASP's_error_percent": {"HSE06": -2, "r²SCAN": -1, "PBEsol": 0}}, "VASP's_error_in_b_in_HSE06_percent": 3}}, "¹⁷⁷Hf": {"I": "7/2", "γ/2π_MHz/T": 1.728, "Q_barn": 3.37, "natural_abundance_percent": 18.6, "tests_on_radicals": {"with pure d spin": "none", "with s-like spin": {"all_electron_a_in_HSE06_MHz": 511, "VASP's_error_percent": {"HSE06": 10, "r²SCAN": 10, "PBEsol": 12}}, "VASP's_error_in_b_in_HSE06_percent": -7}}, "¹⁴N": {"I": "1", "γ/2π_MHz/T": 3.078, "Q_barn": 0.02044, "natural_abundance_percent": 99.632, "tests_on_radicals": {"with s-like spin": {"all_electron_a_in_HSE06_MHz": 127, "VASP's_error_percent": {"HSE06": 2, "r²SCAN": 13, "PBEsol": 5}}, "with pure p spin": {"all_electron_a_in_HSE06_MHz": 26.2, "VASP's_error_percent": {"HSE06": 6, "r²SCAN": 67, "PBEsol": 22}}, "VASP's_error_in_b_in_HSE06_percent": 3}}, "²⁷Al": {"I": "5/2", "γ/2π_MHz/T": 11.103, "Q_barn": 0.1466, "natural_abundance_percent": 100.0, "tests_on_radicals": {"with s-like spin": {"all_electron_a_in_HSE06_MHz": 640, "VASP's_error_percent": {"HSE06": -1, "r²SCAN": -5, "PBEsol": 0}}, "with pure p spin": {"all_electron_a_in_HSE06_MHz": -118, "VASP's_error_percent": {"HSE06": 4, "r²SCAN": 11, "PBEsol": -4}}, "VASP's_error_in_b_in_HSE06_percent": 0}}}, "about_the_shells": "No symmetry was imposed on the runs. The approximate point group has those of the crystal's operations that keep the nearby atoms within 0.07 Å (0.2 Å in a flexible network, if its bonds match), and the main spins and their couplings within 15%, in HSE06 or on a mesh if one was run. Spins and tensors are averaged over it, since the supercell and its k-point often have less symmetry than the defect. Where they split like nuclei by more than that, the group found is too low. A shell is the nuclei of one element that lie about as far from the defect's middle and whose principal values match within about 5% of the largest, by symmetry or by chance. Its values are their mean, and its place, neighbours and axis are those of one of them. Only the defect's own atoms, those with the most spin and the most strongly coupled are given, and none that lies nearly as close to the defect's image in the next cell. The values are for one frozen structure, whose spin can be gathered on fewer atoms than ESR finds. A real centre that hops or tunnels between like distortions shows their average, and one on another of the host's sites may differ.", "approximate_point_group": "Cs", "shells": [{"nucleus": "⁶⁷Zn", "count": 1, "role": "the defect's own", "place_Å": "-0.80 -0.46 1.23", "from_the_nearest_atom_with_the_most_spin_Å": 2.19, "neighbours": "4 N at 1.96 to 2.19 Å", "spin_on_each_atom": {"HSE06": 0.05, "DD-PBE0": 0.051, "r²SCAN": 0.057, "PBEsol": 0.06, "PBEsol on the mesh": 0.063}, "spin_in_its_sphere_in_HSE06": {"s": -0.012, "p": 0.021, "d": 0.042}, "isotropic_a_MHz": {"HSE06": -54.6, "DD-PBE0": -54.4, "r²SCAN": -47.5, "PBEsol": -20.0, "PBEsol on the mesh": -21.4}, "axial_b_MHz": {"HSE06": 9.26, "DD-PBE0": 9.33, "r²SCAN": 9.35, "PBEsol": 8.26, "PBEsol on the mesh": 8.7}, "principal_values_in_HSE06_MHz": [-65.4, -62.4, -36.1], "axis_of_b_in_HSE06": "0.06 0.04 1.00", "quadrupole_coupling_eQVzz/h_MHz": {"HSE06": 39.9, "DD-PBE0": 40.0, "r²SCAN": 38.2, "PBEsol": 33.6, "PBEsol on the mesh": 34.7}, "η_in_HSE06": 0.25}, {"nucleus": "¹⁷⁷Hf", "count": 1, "role": "the defect's own", "place_Å": "0.80 0.46 -1.23", "from_the_nearest_atom_with_the_most_spin_Å": 4.98, "neighbours": "5 N at 2.02 to 2.94 Å", "spin_on_each_atom": {"HSE06": 0.003, "DD-PBE0": 0.003, "r²SCAN": 0.003, "PBEsol": 0.004, "PBEsol on the mesh": 0.004}, "spin_in_its_sphere_in_HSE06": {"d": 0.002}, "isotropic_a_MHz": {"HSE06": 9.83, "DD-PBE0": 10.1, "r²SCAN": 11.3, "PBEsol": 10.7, "PBEsol on the mesh": 12.8}, "axial_b_MHz": {"HSE06": 0.98, "DD-PBE0": 1.0, "r²SCAN": 1.01, "PBEsol": 0.97, "PBEsol on the mesh": 1.12}, "principal_values_in_HSE06_MHz": [11.8, 8.93, 8.76], "axis_of_b_in_HSE06": "0.44 0.25 0.86"}, {"nucleus": "¹⁴N", "count": 1, "role": "the one with the most spin in HSE06", "place_Å": "-0.76 -0.44 3.41", "neighbours": "3 Al at 1.90 Å and 1 Zn at 2.19 Å", "spin_on_each_atom": {"HSE06": 0.609, "DD-PBE0": 0.606, "r²SCAN": 0.523, "PBEsol": 0.397, "PBEsol on the mesh": 0.42}, "spin_in_its_sphere_in_HSE06": {"s": 0.014, "p": 0.404}, "isotropic_a_MHz": {"HSE06": 16.8, "DD-PBE0": 16.1, "r²SCAN": 31.3, "PBEsol": 10.1, "PBEsol on the mesh": 10.8}, "core's_part_of_a_in_HSE06_MHz": -29.1, "axial_b_MHz": {"HSE06": 29.2, "DD-PBE0": 29.1, "r²SCAN": 25.7, "PBEsol": 18.8, "PBEsol on the mesh": 19.9}, "principal_values_in_HSE06_MHz": [75.2, -12.4, -12.4], "axis_of_b_in_HSE06": "0.01 0.01 1.00", "quadrupole_coupling_eQVzz/h_MHz": {"HSE06": 5.43, "DD-PBE0": 5.42, "r²SCAN": 4.76, "PBEsol": 3.76, "PBEsol on the mesh": 3.95}, "η_in_HSE06": 0.0}, {"nucleus": "²⁷Al", "count": 1, "place_Å": "0.85 0.49 3.82", "from_the_nearest_atom_with_the_most_spin_Å": 1.9, "neighbours": "4 N at 1.87 to 1.90 Å", "spin_on_each_atom": {"HSE06": -0.002, "DD-PBE0": -0.002, "r²SCAN": -0.003, "PBEsol": 0.001, "PBEsol on the mesh": 0.001}, "spin_in_its_sphere_in_HSE06": {"s": -0.003, "p": -0.004, "d": 0.003}, "isotropic_a_MHz": {"HSE06": -24.7, "DD-PBE0": -24.5, "r²SCAN": -22.2, "PBEsol": -15.9, "PBEsol on the mesh": -16.4}, "axial_b_MHz": {"HSE06": 1.09, "DD-PBE0": 1.09, "r²SCAN": 0.8, "PBEsol": 0.7, "PBEsol on the mesh": 0.76}, "principal_values_in_HSE06_MHz": [-26.1, -25.4, -22.5], "axis_of_b_in_HSE06": "0.85 0.49 0.19", "quadrupole_coupling_eQVzz/h_MHz": {"HSE06": 4.76, "DD-PBE0": 4.75, "r²SCAN": 4.35, "PBEsol": 4.14, "PBEsol on the mesh": 4.13}, "η_in_HSE06": 0.42}, {"nucleus": "²⁷Al", "count": 2, "place_Å": "-0.76 -2.30 3.82", "from_the_nearest_atom_with_the_most_spin_Å": 1.9, "neighbours": "4 N at 1.87 to 1.90 Å", "spin_on_each_atom": {"HSE06": -0.003, "DD-PBE0": -0.003, "r²SCAN": -0.003, "PBEsol": 0.0, "PBEsol on the mesh": 0.0}, "spin_in_its_sphere_in_HSE06": {"s": -0.003, "p": -0.004, "d": 0.003}, "isotropic_a_MHz": {"HSE06": -23.9, "DD-PBE0": -23.6, "r²SCAN": -21.2, "PBEsol": -15.3, "PBEsol on the mesh": -15.9}, "axial_b_MHz": {"HSE06": 0.99, "DD-PBE0": 0.98, "r²SCAN": 0.67, "PBEsol": 0.54, "PBEsol on the mesh": 0.59}, "principal_values_in_HSE06_MHz": [-25.2, -24.5, -21.9], "axis_of_b_in_HSE06": "0.00 0.98 -0.19", "quadrupole_coupling_eQVzz/h_MHz": {"HSE06": 4.94, "DD-PBE0": 4.94, "r²SCAN": 4.49, "PBEsol": 4.23, "PBEsol on the mesh": 4.29}, "η_in_HSE06": 0.44}, {"nucleus": "¹⁴N", "count": 2, "place_Å": "-0.76 -2.36 0.72", "from_the_nearest_atom_with_the_most_spin_Å": 3.31, "neighbours": "3 Al at 1.85 to 1.88 Å and 1 Zn at 1.96 Å", "spin_on_each_atom": {"HSE06": 0.057, "DD-PBE0": 0.058, "r²SCAN": 0.065, "PBEsol": 0.066, "PBEsol on the mesh": 0.067}, "spin_in_its_sphere_in_HSE06": {"s": 0.002, "p": 0.042}, "isotropic_a_MHz": {"HSE06": 2.38, "DD-PBE0": 2.31, "r²SCAN": 3.8, "PBEsol": 1.66, "PBEsol on the mesh": 1.62}, "core's_part_of_a_in_HSE06_MHz": -3.02, "axial_b_MHz": {"HSE06": 3.13, "DD-PBE0": 3.14, "r²SCAN": 3.48, "PBEsol": 3.34, "PBEsol on the mesh": 3.35}, "principal_values_in_HSE06_MHz": [8.63, -0.78, -0.72], "axis_of_b_in_HSE06": "0.03 0.62 0.78", "quadrupole_coupling_eQVzz/h_MHz": {"HSE06": 1.07, "DD-PBE0": 1.08, "r²SCAN": 1.13, "PBEsol": 1.1, "PBEsol on the mesh": 1.11}, "η_in_HSE06": 0.39}, {"nucleus": "¹⁴N", "count": 1, "place_Å": "0.80 0.46 5.71", "from_the_nearest_atom_with_the_most_spin_Å": 2.92, "neighbours": "4 Al at 1.89 to 1.90 Å", "spin_on_each_atom": {"HSE06": 0.048, "DD-PBE0": 0.048, "r²SCAN": 0.053, "PBEsol": 0.055, "PBEsol on the mesh": 0.055}, "spin_in_its_sphere_in_HSE06": {"s": 0.002, "p": 0.036}, "isotropic_a_MHz": {"HSE06": 2.64, "DD-PBE0": 2.58, "r²SCAN": 3.72, "PBEsol": 1.72, "PBEsol on the mesh": 1.58}, "core's_part_of_a_in_HSE06_MHz": -2.63, "axial_b_MHz": {"HSE06": 2.74, "DD-PBE0": 2.75, "r²SCAN": 2.96, "PBEsol": 2.87, "PBEsol on the mesh": 2.86}, "principal_values_in_HSE06_MHz": [8.13, -0.12, -0.08], "axis_of_b_in_HSE06": "0.46 0.27 0.85", "quadrupole_coupling_eQVzz/h_MHz": {"HSE06": 0.34, "DD-PBE0": 0.34, "r²SCAN": 0.35, "PBEsol": 0.36, "PBEsol on the mesh": 0.33}, "η_in_HSE06": 0.08}, {"nucleus": "²⁷Al", "count": 1, "place_Å": "-0.76 -0.44 6.30", "from_the_nearest_atom_with_the_most_spin_Å": 2.89, "neighbours": "4 N at 1.89 to 1.90 Å", "spin_on_each_atom": {"HSE06": -0.003, "DD-PBE0": -0.003, "r²SCAN": -0.003, "PBEsol": -0.002, "PBEsol on the mesh": -0.002}, "spin_in_its_sphere_in_HSE06": {"s": 0.001, "p": -0.001, "d": -0.001}, "isotropic_a_MHz": {"HSE06": 7.0, "DD-PBE0": 7.07, "r²SCAN": 5.66, "PBEsol": 4.06, "PBEsol on the mesh": 5.28}, "axial_b_MHz": {"HSE06": 0.41, "DD-PBE0": 0.41, "r²SCAN": 0.38, "PBEsol": 0.35, "PBEsol on the mesh": 0.38}, "principal_values_in_HSE06_MHz": [7.82, 6.6, 6.59], "axis_of_b_in_HSE06": "0.00 0.00 1.00", "quadrupole_coupling_eQVzz/h_MHz": {"HSE06": 1.41, "DD-PBE0": 1.42, "r²SCAN": 1.53, "PBEsol": 1.62, "PBEsol on the mesh": 1.58}, "η_in_HSE06": 0.17}], "agreement_between_methods": {"about": "Each is against HSE06. The overlap is 1 − Σ|s − s′|/Σ(|s| + |s′|) over all atoms, and is 1 where their spins are the same. The counts and the mean are over the shells above that have a principal value of 5 MHz or more in HSE06, and the mean is of the changes' sizes, in the principal value whose axis lies nearest to that of HSE06's largest. DD-PBE0 has nearly HSE06's share of exact exchange in this host, so their agreement is little test.", "DD-PBE0": {"overlap_of_the_atoms'_spins": 1.0, "shells_with_the_same_sign_of_a": "8 of 8", "same_strongest_shell": true, "mean_change_in_the_largest_principal_value_percent": 1}, "r²SCAN": {"overlap_of_the_atoms'_spins": 0.91, "shells_with_the_same_sign_of_a": "8 of 8", "same_strongest_shell": true, "mean_change_in_the_largest_principal_value_percent": 15}, "PBEsol": {"overlap_of_the_atoms'_spins": 0.79, "shells_with_the_same_sign_of_a": "8 of 8", "same_strongest_shell": true, "mean_change_in_the_largest_principal_value_percent": 28}}, "host_crystal": {"space_group": "P6_3mc", "primitive_cell_Å": ["3.1071 0.0000 0.0000", "-1.5536 2.6908 0.0000", "0.0000 0.0000 4.9789"], "supercell_matrix": [[-4, 0, 0], [1, -2, 2], [2, 5, 0]], "nearest_image_Å": 12.4}, "run_times": ["a rough start in PBEsol or PBEsol+U, an HSE06 relaxation, and the couplings in HSE06 and then in the three other methods, and in PBEsol on a mesh, in VASP (160 atoms): 2,730 s on 16 vCPUs (Intel Xeon)."]}